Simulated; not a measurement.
{"series": "Exchange of acac in Rh(acac)3 with a co-reactant, in the gas", "what_changes": "the co-reactant", "about": "These values are gathered from the members' own records, and the series may have further members that aren't given here. A pair of members is compared in the methods that have both. The methods disagree on it if two put it in opposite orders, each by more than any stated margin, and it's otherwise too close to tell if one is within that margin. Signs are counted likewise. A percentage is null where the mean size is within the margin. Agreement between methods doesn't show that they're right.", "quantities": [{"quantity": "the reaction's enthalpy at 298 K, in kJ/mol", "methods_and_checks": ["Single points, in Gaussian bases, on PBE0-D3(BJ) structures, with shared vibrational and spin–orbit terms. CCSD(T) is in a triple-zeta basis, with MP2's correction to quadruple zeta. A member may never have been made. The check that follows covers only the members that are marked as within it. On 30 measured exchange enthalpies (nearly all the mean, per ligand, of replacing all of a centre's halides, methyls or hydrides with HF or water), ωB97M-V is off by a mean of 5 kJ/mol (11%), and passes the marks that were set beforehand."], "members": [{"member": "H2, which leaves H on the centre and gives H–acac", "ωB97M-V": 58.9, "PBE0-D3(BJ)": 49.3, "r²SCAN-D4": 78.8, "ωB97M(2)": 76.1}, {"member": "HF, which leaves F on the centre and gives H–acac", "ωB97M-V": 155.1, "PBE0-D3(BJ)": 150.2, "r²SCAN-D4": 153.7, "ωB97M(2)": 171.1}, {"member": "NH3, which leaves NH2 on the centre and gives H–acac", "ωB97M-V": 148.1, "PBE0-D3(BJ)": 139.0, "r²SCAN-D4": 152.4, "ωB97M(2)": 157.0}, {"member": "H2O, which leaves OH on the centre and gives H–acac", "ωB97M-V": 164.0, "PBE0-D3(BJ)": 158.2, "r²SCAN-D4": 166.5, "ωB97M(2)": 175.1}], "agreement": {"margin": 4.0, "all methods": {"on_each_member's_sign": {"agree": 4, "disagree": 0}, "on_each_pair's_order": {"agree": 4, "disagree": 0, "too_close_to_tell": 2}}, "PBE0-D3(BJ) against ωB97M-V": {"on_each_member's_sign": {"agree": 4, "disagree": 0}, "on_each_pair's_order": {"agree": 6, "disagree": 0}, "mean_difference": -7.35, "mean_absolute_difference_as_percent_of_the_mean_size": 5.6, "mean_absolute_difference_in_changes_between_members_as_percent_of_their_mean_size": 5.4}, "r²SCAN-D4 against ωB97M-V": {"on_each_member's_sign": {"agree": 4, "disagree": 0}, "on_each_pair's_order": {"agree": 5, "disagree": 0, "too_close_to_tell": 1}, "mean_difference": 6.33, "mean_absolute_difference_as_percent_of_the_mean_size": 5.3, "mean_absolute_difference_in_changes_between_members_as_percent_of_their_mean_size": 20.4}, "ωB97M(2) against ωB97M-V": {"on_each_member's_sign": {"agree": 4, "disagree": 0}, "on_each_pair's_order": {"agree": 5, "disagree": 0, "too_close_to_tell": 1}, "mean_difference": 13.3, "mean_absolute_difference_as_percent_of_the_mean_size": 10.1, "mean_absolute_difference_in_changes_between_members_as_percent_of_their_mean_size": 9.2}}}, {"quantity": "the saddle point's enthalpy over the separate reactants at 298 K, in kJ/mol", "methods_and_checks": ["Single points, in Gaussian bases, on PBE0-D3(BJ) structures, with shared vibrational and spin–orbit terms. CCSD(T) is in a triple-zeta basis, with MP2's correction to quadruple zeta. A member may never have been made. The check that follows covers only the members that are marked as within it. A check on 9 measured activation energies (of β-hydride elimination from alkyls of B, Al and Ga, and of the decay of SiH4, Si2H6 and GeH4) missed its marks, as only 5 gave a saddle in PBE0. With ωB97M-V added for such saddles, 9 of the same cases give one, and ωB97M-V is off by a mean of 10 kJ/mol (6.3%), and most on Si2H6, whose saddle lies under its products. Its changes between like molecules are 83% off, and too few are clear for a verdict. Any complex of the two reactants isn't calculated here. Where a Lewis acid meets a base such as NH3 or H2O, the barrier from their complex can be higher by 100 kJ/mol or more."], "members": [{"member": "H2, which leaves H on the centre and gives H–acac", "note": "Oxidative addition followed by reductive elimination, a common path on a centre with d electrons to spare, wasn't searched.", "ωB97M-V": 157.9, "PBE0-D3(BJ)": 158.5, "r²SCAN-D4": 160.8, "ωB97M(2)": 166.5}, {"member": "HF, which leaves F on the centre and gives H–acac", "note": "In enthalpy the saddle lies below the separate products, so parting those takes more than this barrier.", "ωB97M-V": 93.0, "PBE0-D3(BJ)": 96.7, "r²SCAN-D4": 88.0, "ωB97M(2)": 105.1}, {"member": "NH3, which leaves NH2 on the centre and gives H–acac", "note": "In enthalpy the saddle lies below the separate products, so parting those takes more than this barrier. ", "ωB97M-V": 103.1, "PBE0-D3(BJ)": 104.1, "r²SCAN-D4": 113.0, "ωB97M(2)": 109.5}, {"member": "H2O, which leaves OH on the centre and gives H–acac", "note": "In enthalpy the saddle lies below the separate products, so parting those takes more than this barrier. ", "ωB97M-V": 100.7, "PBE0-D3(BJ)": 102.9, "r²SCAN-D4": 103.9, "ωB97M(2)": 107.6}], "agreement": {"margin": 4.0, "all methods": {"on_each_member's_sign": {"agree": 4, "disagree": 0}, "on_each_pair's_order": {"agree": 4, "disagree": 0, "too_close_to_tell": 2}}, "PBE0-D3(BJ) against ωB97M-V": {"on_each_member's_sign": {"agree": 4, "disagree": 0}, "on_each_pair's_order": {"agree": 5, "disagree": 0, "too_close_to_tell": 1}, "mean_difference": 1.88, "mean_absolute_difference_as_percent_of_the_mean_size": 1.6, "mean_absolute_difference_in_changes_between_members_as_percent_of_their_mean_size": 5.3}, "r²SCAN-D4 against ωB97M-V": {"on_each_member's_sign": {"agree": 4, "disagree": 0}, "on_each_pair's_order": {"agree": 5, "disagree": 0, "too_close_to_tell": 1}, "mean_difference": 2.75, "mean_absolute_difference_as_percent_of_the_mean_size": 4.6, "mean_absolute_difference_in_changes_between_members_as_percent_of_their_mean_size": 22.8}, "ωB97M(2) against ωB97M-V": {"on_each_member's_sign": {"agree": 4, "disagree": 0}, "on_each_pair's_order": {"agree": 4, "disagree": 0, "too_close_to_tell": 2}, "mean_difference": 8.5, "mean_absolute_difference_as_percent_of_the_mean_size": 7.5, "mean_absolute_difference_in_changes_between_members_as_percent_of_their_mean_size": 9.5}}}]}